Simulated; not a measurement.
{"formula": "CoRh4Ir5", "space_group": "P4/mmm", "property": "magnetic ground state among collinear orders", "method": {"name": "r²SCAN", "program": "dft", "known_error": "On metals of V to Ni other than oxides and halides in our tests, it told rightly whether a magnet has a net moment or is an antiferromagnet in 82 of 96, made strong magnets' net moments 14% too large on average, and gave moments to 13 of 22 that have no magnetic order. Its competing phases and elements may have used any of our builds. Put on one zero, their energies agreed within 0.13 meV per atom in nine of ten, but about one magnetic run in fifty ended in another state."}, "notes": ["The moments are spins alone, and a site's is that within a sphere whose radius is about 0.4 of its atom's shortest bond.", "A label such as Rh1 counts that element's sites, in the structure's order.", "The values with spin–orbit coupling rest on a further run, with no atom moved and the spins started along c. All the others leave it out.", "r²SCAN puts the magnetic metals Cr, Fe and Co too low in energy beside many of their compounds, so one that has been made can seem unstable, most of all where that element is among its competing phases.", "Plain r²SCAN's moments in the antiferromagnetic metals that we tested were about right where the measured ones are large, but 1 to 2 μB too high where those are about 2 μB or less. Plain r²SCAN also gives moments, small or large, to many metals that have no magnetic order."], "caution": "Some of these results are doubtful; see the notes after them.", "values": {"magnetic_order": "antiferromagnetic", "kind_of_order_is_decided_in_this_method": true, "net_moment_μB_per_formula_unit": 0.0, "site_moments_μB": {"Co": [1.95, -1.95], "Rh1": [0.06, -0.06], "Rh2": [0.03, -0.03], "Ir2": [0.3, -0.3], "Ir3": [0.03, -0.03]}, "with_spin_orbit": {"sizes_of_spin_moments_μB": {"Co": 1.92, "Ir": {"from": 0.0, "to": 0.3}}}, "without_it_on_the_same_k_points": {"sizes_of_spin_moments_μB": {"Co": 1.96, "Ir": {"from": 0.0, "to": 0.32}}}, "list_of_orders": [{"order": "the ground state's order (spins opposed in none of the Co–Co pairs at 2.69 Å and all at 18.86 Å)", "energy_meV_per_magnetic_atom": -5.0}, {"order": "spins opposed in none of the Co–Co pairs at 2.69 Å and half at 18.86 Å", "energy_meV_per_magnetic_atom": -3.8}, {"order": "parallel spins", "energy_meV_per_magnetic_atom": 0}, {"order": "spins opposed in 1/4 of the Co–Co pairs at 2.69 Å and none at 18.86 Å", "energy_meV_per_magnetic_atom": 45}, {"order": "spins opposed in all of the Co–Co pairs at 2.69 Å and none at 18.86 Å", "energy_meV_per_magnetic_atom": 187}]}, "structure": {"cell": {"a": 2.694, "c": 18.861}, "sites": [["Co", "1a", 0, 0, 0], ["Rh", "2g", 0, 0, 0.1953], ["Rh", "2g", 0, 0, 0.3983], ["Ir", "1d", 0.5, 0.5, 0.5], ["Ir", "2h", 0.5, 0.5, 0.0929], ["Ir", "2h", 0.5, 0.5, 0.2963]], "relaxed_in": "r²SCAN", "starting_structure": "a calculated one from the Alexandria database"}, "ground_state": {"method": "r²SCAN", "program": "dft", "energy_above_hull_meV_per_atom": 30}, "notes_on_the_results": {"notes": ["By their coarse meshes of k-points, the list's energies can be several meV off.", "Spins are parallel out to 18.07 Å, and opposed in 1/3 of the Co–Co pairs at 18.86 Å and in 2/5 at 19.05 Å. The spins form alternating (001) layers, 18.9 Å apart.", "This is the lowest state found from 12 collinear starts. The list's distances and energies, per Co, are from rougher runs with fewer k-points, on the structure relaxed from parallel spins. With the full k-points, and relaxed only where that promised a gain, this state lies 6.8 meV per Co below parallel spins. Relaxing this order promised next to no gain, so its structure is the one to which the parallel start relaxed. The list leaves out further states, from +50 up."]}}